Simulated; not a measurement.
{"formula": "K2AgPS4", "space_group": "P-1", "property": "spin–orbit splittings at the band edges", "method": {"name": "r²SCAN with spin–orbit coupling", "program": "dft", "known_error": "In our tests on 11 semiconductors with no atom heavier than tellurium, r²SCAN's split-off energies were typically 5% under the measured ones (in Carrier and Wei, arXiv:cond-mat/0403409), while its gaps are usually too narrow, and its spin splittings have had only one test against measurement (Sakano et al., arXiv:1205.3005)."}, "notes": ["The bands, and so the gap, were made self-consistent with spin–orbit coupling, with no atom moved.", "The crystal has an inversion, which with time reversal keeps every level twofold, so no band's spins are split.", "Coordinates of k are in the reciprocal axes of the conventional cell.", "The remaining notes are on the crystal's structure and ground state.", "r²SCAN+rVV10 puts Cu's and Ag's filled d levels too high, so such a compound's gap is typically 0.6 to 1.1 eV too narrow, and can close."], "structure": {"cell": {"a": 6.52, "b": 6.721, "c": 10.601, "alpha": 95.51, "beta": 106.7, "gamma": 112.8}, "sites": [["K", "2i", 0.0606, 0.0294, 0.3054], ["K", "2i", 0.3578, 0.7266, 0.1034], ["Ag", "2i", 0.2921, 0.6024, 0.4113], ["P", "2i", 0.3658, 0.6476, 0.7402], ["S", "2i", 0.0676, 0.5703, 0.7937], ["S", "2i", 0.3276, 0.36, 0.6266], ["S", "2i", 0.3373, 0.2208, 0.0908], ["S", "2i", 0.3851, 0.8781, 0.6244]], "relaxed_in": "r²SCAN+rVV10", "starting_structure": "a guess, made by putting other elements into another crystal's structure, and relaxing or resizing it with learned potentials"}, "values": {"r²SCAN_gap_without_the_coupling_eV": 2.66, "r²SCAN_gap_with_the_coupling_eV": 2.66, "valence_top_at": "zone-boundary point k = (0, 0, 0.5)", "conduction_bottom_at": "zone-boundary point k = (0.5, 0, 0)", "valence_spin_splitting_meV": 0, "valence_spin_splitting_coefficient_α_eV_Å": 0, "conduction_spin_splitting_meV": 0, "conduction_spin_splitting_coefficient_α_eV_Å": 0}, "ground_state": {"method": "r²SCAN+rVV10", "program": "dft", "energy_above_hull_meV_per_atom": 9, "magnetic_order": "none"}, "notes_on_the_results": {"notes": ["Without the coupling, neither edge is a threefold level that lies clear of the other bands, so no split-off energy is given."]}, "run_times": {"this_property": ["r²SCAN single point (16 atoms, 32 k-points): 15 s on 4 vCPUs (Intel Xeon).", "r²SCAN single point (16 atoms, 112 k-points): 9 s on 16 vCPUs (AMD EPYC).", "r²SCAN single point with band energies, 2 runs (16 atoms, 32 k-points): 4 s (bands at 14 k-points) and 12 s (bands at 77 k-points) on 16 vCPUs (AMD EPYC).", "r²SCAN+SOC single point with band energies (16 atoms, 32 k-points, with a search for the band edges over many further k-points): 29 s on 16 vCPUs (Intel Xeon).", "Together these used 15 vCPU-minutes."]}}